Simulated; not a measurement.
{"formula": "CsBaSb", "space_group": "P4/nmm", "property": "band gap", "method": {"name": "HSE06, without phonons or spin–orbit coupling, but for the values that name the coupling", "program": "dft", "known_error": "In our tests on 150 semiconductors to which it gave 1 to 4 eV, HSE06 missed the measured gap by 0.3 eV on average, and was up to about 1 eV too narrow in ionic ones."}, "notes": ["The change that spin–orbit coupling makes to the gap is from HSE06 made self-consistent with it.", "In our tests on 16 gaps under 4 eV, HSE06 with the coupling was 0.2 eV narrower than measured on average, and it can be 1 eV narrower in an ionic crystal."], "caution": "The crystal's structure or ground state is in some doubt; see the notes after the results.", "values": {"band_gap_eV": 1.68, "gap_type": "direct", "valence_top_at": "Γ", "conduction_bottom_at": "Γ", "least_direct_gap_eV": 1.68, "band_gap_with_spin_orbit_eV": 1.55, "least_direct_gap_with_spin_orbit_eV": 1.55}, "structure": {"origin_choice": 2, "cell": {"a": 5.906, "c": 8.869}, "sites": [["Cs", "2c", 0.25, 0.25, 0.3713], ["Ba", "2a", 0.75, 0.25, 0], ["Sb", "2c", 0.25, 0.25, 0.795]], "relaxed_in": "r²SCAN+rVV10", "starting_structure": "a calculated one from the Open Quantum Materials Database"}, "ground_state": {"method": "r²SCAN+rVV10", "program": "dft", "energy_above_hull_meV_per_atom": 50, "band_gap_eV": 1.47, "band_gap_with_spin_orbit_eV": 1.36, "magnetic_order": "none"}, "notes_on_the_results": {"notes": ["The remaining notes are on the crystal's structure and ground state.", "The crystal lies 50 meV per atom above another structure of this formula, one from OQMD in space group Pnma."]}, "run_times": {"this_property": ["HSE06 single point with band energies (6 atoms, 75 k-points, bands at 5 k-points): 12 s on 16 vCPUs (AMD EPYC).", "HSE06 single point (6 atoms, 18 k-points): 5 s on 16 vCPUs (AMD EPYC).", "HSE06+SOC single point (6 atoms, 18 k-points): 50 s on 16 vCPUs (Intel Xeon).", "Together these used 18 vCPU-minutes."]}}